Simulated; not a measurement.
{"material": "Pb(001) on B-ended AlB₂(0001) (aluminium diboride structure)", "family": "metal films on borides", "design": {"metal": "Pb(001)", "substrate": "AlB2(0001):B"}, "interface": "Pb(001) on B-ended AlB₂(0001) (aluminium diboride structure)", "metal_structure": "fcc", "model": "A clean film on a clean face, at 0 K. It is strained to a common cell with at least six of its atoms to a layer, and never to a smaller one or a multiple of that, even where the two lattices match, so it usually meets the face at many different sites. The work of adhesion is the work to part them, or twice the metal's surface energy if that is less. The contact angle follows from it by the Young–Dupré equation.", "method": "r²SCAN+rVV10 with PAW at 450 eV, in the DFT code. The learned potential PET-MAD searched for the face's reconstruction and the film's placing, and DFT relaxed the lowest that it found, with the ceramic's lower half held and the film's outer layers rigid. There is no dipole correction. Each material's crystal and surface energy, and an insulator's band edges, were calculated once beforehand, and aren't among this design's timed runs.", "check_against_measurements": {"summary": "The work of adhesion was compared with published wetting, mostly read at second hand (Samsonov 1973, Passerone 2006 and 2007, and others). Nearly all is of liquid drops, whose works were divided by 0.78, the median ratio of the liquids' measured tensions to the calculated surface energies. On 18 pairs, changes were 1.21 J/m² off, against 1.36 for predicting none. All 18 were calculated to wet fully, though 13 were measured at over 90°, perhaps on oxidised faces. Each value is then twice the metal's surface energy, whatever the substrate. With one disputed pair, Cu on TiB₂, the method is no better than predicting no change. The height is unchecked. Those pairs are all on TiB₂, ZrB₂ and HfB₂, so the other borides are unchecked, as are films of Sb, Bi and compounds.", "properties": {"work of adhesion": {"bar": "missed, with an error in a change of 1.21 J/m² where at most 0.45 was allowed, and 55% of signs right where 80% were needed", "least_change_taken_as_resolved": "1.3 J/m²"}}}, "warnings": ["This face's ending names its highest atoms, or an ionic crystal's highest cation, which needn't make up its whole outer plane."], "work_of_adhesion_J_per_m2": 0.93, "work_to_part_J_per_m2": 1.27, "work_to_part_before_sides_relax_J_per_m2": 1.51, "work_to_part_by_PET_MAD_J_per_m2": 0.97, "given_back_as_sides_relax_J_per_m2": {"film": 0.2, "ceramic": 0.04}, "contact_angle_degrees": 0, "metal_surface_energy_J_per_m2": 0.47, "ceramic_surface_energy_mean_of_both_faces_J_per_m2": 1.58, "first_layer_above_highest_ceramic_atom_angstrom": 2.39, "first_layer_to_nearest_ceramic_atom": {"Pb–B": {"least_angstrom": 2.67, "mean_angstrom": 2.68, "film_atoms": 7, "film_atoms_near_the_least": 7, "near_means_within_angstrom": 0.35}, "Pb–Al": {"least_angstrom": 3.65, "mean_angstrom": 3.98, "film_atoms": 7, "film_atoms_near_the_least": 4, "near_means_within_angstrom": 0.35}}, "in_the_top_angstrom_of_a_cell_of_the_bare_face": "2 B", "area_angstrom2": 85.4, "film_principal_strains": [0.0466, -0.0504], "angle_as_laid_between_film_shortest_in_plane_bond_and_face_shortest_repeat_degrees": 12.2, "k_mesh": [5, 2, 1], "crystals": ["AlB₂ is indexed in P6/mmm, with a = 2.994 Å, c = 3.259 Å, as DFT relaxed it. It started from the Materials Project's entry mp-944, which PET-MAD relaxed first."], "structure_relaxed_by_PET_MAD": {"cell_angstrom": [[4.49, 2.592, 0.0], [-10.477, 12.962, 0.0], [0.0, 0.0, 29.407]], "elements": ["B", "B", "B", "B", "B", "B", "B", "B", "B", "B", "B", "B", "B", "B", "B", "B", "B", "B", "B", "B", "B", "B", "Al", "Al", "Al", "Al", "Al", "Al", "Al", "Al", "Al", "Al", "Al", "B", "B", "B", "B", "B", "B", "B", "B", "B", "B", "B", "B", "B", "B", "B", "B", "B", "B", "B", "B", "B", "B", "Al", "Al", "Al", "Al", "Al", "Al", "Al", "Al", "Al", "Al", "Al", "B", "B", "B", "B", "B", "B", "B", "B", "B", "B", "B", "B", "B", "B", "B", "B", "B", "B", "B", "B", "B", "B", "Al", "Al", "Al", "Al", "Al", "Al", "Al", "Al", "Al", "Al", "Al", "Pb", "Pb", "Pb", "Pb", "Pb", "Pb", "Pb", "Pb", "Pb", "Pb", "Pb", "Pb", "Pb", "Pb", "Pb", "Pb", "Pb", "Pb", "Pb", "Pb", "Pb", "Pb", "Pb", "Pb", "Pb", "Pb", "Pb", "Pb"], "positions_angstrom": [[-5.984, 12.091, 13.738], [-4.488, 9.501, 13.723], [-7.482, 9.5, 13.738], [-2.995, 6.911, 13.74], [-1.5, 9.498, 13.731], [-1.495, 4.315, 13.738], [0.003, 6.909, 13.733], [0.003, 1.717, 13.745], [1.5, 4.316, 13.73], [-8.976, 12.091, 13.72], [-7.486, 14.682, 13.736], [-7.484, 11.225, 13.738], [-5.988, 8.634, 13.724], [-4.491, 11.226, 13.738], [-4.492, 6.046, 13.741], [-2.99, 8.637, 13.73], [1.497, 6.042, 13.737], [-1.499, 6.041, 13.734], [2.998, 3.445, 13.745], [-0.002, 3.447, 13.731], [-5.987, 13.816, 13.721], [-8.976, 13.821, 13.734], [-7.482, 12.956, 12.216], [-5.99, 10.37, 12.218], [-4.488, 12.954, 12.218], [-4.492, 7.775, 12.192], [-2.996, 10.369, 12.214], [-2.993, 5.18, 12.223], [-1.495, 7.771, 12.212], [-1.498, 2.59, 12.223], [-0.001, 5.182, 12.22], [-10.477, 12.956, 12.195], [1.495, 2.591, 12.211], [-5.983, 12.094, 10.525], [-4.485, 9.501, 10.516], [-7.479, 9.501, 10.524], [-2.989, 6.909, 10.519], [-1.492, 9.501, 10.514], [-1.492, 4.316, 10.527], [0.004, 6.909, 10.523], [0.005, 1.724, 10.52], [1.501, 4.316, 10.522], [-8.976, 12.094, 10.516], [2.998, 1.724, 10.516], [-7.479, 11.23, 10.524], [-5.982, 8.636, 10.516], [-4.485, 11.229, 10.524], [-4.486, 6.044, 10.518], [-2.988, 8.637, 10.514], [1.502, 6.044, 10.526], [-1.492, 6.044, 10.522], [2.998, 3.452, 10.519], [0.006, 3.452, 10.521], [-5.982, 13.822, 10.516], [1.502, 0.859, 10.515], [-7.484, 12.962, 8.888], [-5.987, 10.37, 8.888], [-4.49, 12.962, 8.888], [-4.49, 7.777, 8.888], [-2.994, 10.37, 8.888], [-2.994, 5.185, 8.888], [-1.497, 7.777, 8.888], [-1.497, 2.592, 8.888], [0.0, 5.185, 8.888], [0.0, 0.0, 8.888], [1.497, 2.592, 8.888], [-5.985, 12.098, 7.261], [-4.488, 9.506, 7.261], [-7.482, 9.506, 7.261], [-2.992, 6.913, 7.261], [-1.495, 9.506, 7.261], [-1.495, 4.321, 7.261], [0.002, 6.913, 7.261], [0.002, 1.728, 7.261], [1.499, 4.321, 7.261], [-8.979, 12.098, 7.261], [-7.482, 14.691, 7.261], [-7.482, 11.234, 7.26], [-5.985, 8.642, 7.26], [-4.488, 11.234, 7.26], [-4.488, 6.05, 7.26], [-2.992, 8.642, 7.26], [1.499, 6.05, 7.26], [-1.495, 6.05, 7.26], [2.996, 3.457, 7.26], [0.002, 3.457, 7.26], [-5.985, 13.827, 7.26], [-8.979, 13.827, 7.26], [-7.474, 12.957, 5.5], [-5.977, 10.364, 5.5], [-4.48, 12.957, 5.5], [-4.48, 7.772, 5.5], [-2.983, 10.364, 5.5], [-2.983, 5.18, 5.5], [-1.487, 7.772, 5.5], [-1.487, 2.587, 5.5], [0.01, 5.18, 5.5], [-10.467, 12.957, 5.5], [1.507, 2.587, 5.5], [-1.084, 7.066, 16.126], [2.269, 6.438, 16.242], [-3.536, 11.313, 16.206], [-0.058, 10.474, 15.866], [-5.871, 15.356, 15.886], [-2.401, 14.529, 16.217], [-4.844, 18.764, 16.095], [1.091, 8.483, 18.819], [0.029, 5.132, 18.819], [-1.239, 12.515, 18.803], [-2.319, 9.205, 18.756], [-3.608, 16.623, 18.754], [-4.692, 13.313, 18.796], [-7.022, 17.346, 18.826], [-1.158, 7.182, 21.43], [2.264, 6.441, 21.43], [-3.51, 11.256, 21.43], [-0.088, 10.515, 21.43], [-5.862, 15.33, 21.43], [-2.441, 14.589, 21.43], [-4.793, 18.663, 21.43], [1.088, 8.478, 23.907], [0.018, 5.145, 23.907], [-1.264, 12.552, 23.907], [-2.334, 9.219, 23.907], [-3.617, 16.626, 23.907], [-4.686, 13.293, 23.907], [-7.038, 17.367, 23.907]]}, "structure_relaxed_by_DFT": {"cell_angstrom": [[4.49, 2.592, 0.0], [-10.477, 12.962, 0.0], [0.0, 0.0, 29.407]], "elements": ["B", "B", "B", "B", "B", "B", "B", "B", "B", "B", "B", "B", "B", "B", "B", "B", "B", "B", "B", "B", "B", "B", "Al", "Al", "Al", "Al", "Al", "Al", "Al", "Al", "Al", "Al", "Al", "B", "B", "B", "B", "B", "B", "B", "B", "B", "B", "B", "B", "B", "B", "B", "B", "B", "B", "B", "B", "B", "B", "Al", "Al", "Al", "Al", "Al", "Al", "Al", "Al", "Al", "Al", "Al", "B", "B", "B", "B", "B", "B", "B", "B", "B", "B", "B", "B", "B", "B", "B", "B", "B", "B", "B", "B", "B", "B", "Al", "Al", "Al", "Al", "Al", "Al", "Al", "Al", "Al", "Al", "Al", "Pb", "Pb", "Pb", "Pb", "Pb", "Pb", "Pb", "Pb", "Pb", "Pb", "Pb", "Pb", "Pb", "Pb", "Pb", "Pb", "Pb", "Pb", "Pb", "Pb", "Pb", "Pb", "Pb", "Pb", "Pb", "Pb", "Pb", "Pb"], "positions_angstrom": [[-5.99, 12.084, 13.695], [-4.493, 9.494, 13.68], [-7.488, 9.494, 13.693], [-2.999, 6.903, 13.693], [-1.503, 9.493, 13.677], [-1.501, 4.307, 13.692], [-0.002, 6.9, 13.698], [-0.001, 1.71, 13.694], [1.495, 4.308, 13.696], [-8.981, 12.084, 13.679], [-7.487, 14.673, 13.678], [-7.489, 11.219, 13.693], [-5.994, 8.628, 13.681], [-4.497, 11.221, 13.695], [-4.498, 6.04, 13.695], [-2.998, 8.632, 13.676], [1.492, 6.036, 13.692], [-1.504, 6.035, 13.697], [2.99, 3.439, 13.694], [-0.007, 3.441, 13.7], [-5.993, 13.811, 13.681], [-8.982, 13.812, 13.677], [-7.486, 12.948, 12.22], [-5.996, 10.365, 12.23], [-4.49, 12.943, 12.23], [-4.495, 7.767, 12.191], [-2.999, 10.362, 12.219], [-2.995, 5.17, 12.233], [-1.5, 7.764, 12.218], [-1.503, 2.584, 12.232], [-0.005, 5.174, 12.236], [-10.481, 12.951, 12.192], [1.492, 2.583, 12.217], [-5.988, 12.092, 10.52], [-4.491, 9.5, 10.517], [-7.485, 9.5, 10.522], [-2.994, 6.908, 10.518], [-1.496, 9.5, 10.516], [-1.497, 4.315, 10.523], [-0.001, 6.907, 10.522], [0.0, 1.722, 10.52], [1.495, 4.315, 10.523], [-8.981, 12.092, 10.515], [2.994, 1.723, 10.516], [-7.484, 11.23, 10.521], [-5.988, 8.638, 10.515], [-4.49, 11.231, 10.52], [-4.491, 6.045, 10.519], [-2.994, 8.637, 10.516], [1.496, 6.045, 10.523], [-1.496, 6.045, 10.523], [2.993, 3.452, 10.519], [-0.0, 3.454, 10.522], [-5.987, 13.823, 10.517], [1.495, 0.86, 10.516], [-7.484, 12.962, 8.888], [-5.987, 10.37, 8.888], [-4.49, 12.962, 8.888], [-4.49, 7.777, 8.888], [-2.994, 10.37, 8.888], [-2.994, 5.185, 8.888], [-1.497, 7.777, 8.888], [-1.497, 2.592, 8.888], [0.0, 5.185, 8.888], [0.0, 0.0, 8.888], [1.497, 2.592, 8.888], [-5.985, 12.098, 7.261], [-4.488, 9.506, 7.261], [-7.482, 9.506, 7.261], [-2.992, 6.913, 7.261], [-1.495, 9.506, 7.261], [-1.495, 4.321, 7.261], [0.002, 6.913, 7.261], [0.002, 1.728, 7.261], [1.499, 4.321, 7.261], [-8.979, 12.098, 7.261], [-7.482, 14.691, 7.261], [-7.482, 11.234, 7.26], [-5.985, 8.642, 7.26], [-4.488, 11.234, 7.26], [-4.488, 6.05, 7.26], [-2.992, 8.642, 7.26], [1.499, 6.05, 7.26], [-1.495, 6.05, 7.26], [2.996, 3.457, 7.26], [0.002, 3.457, 7.26], [-5.985, 13.827, 7.26], [-8.979, 13.827, 7.26], [-7.474, 12.957, 5.5], [-5.977, 10.364, 5.5], [-4.48, 12.957, 5.5], [-4.48, 7.772, 5.5], [-2.983, 10.364, 5.5], [-2.983, 5.18, 5.5], [-1.487, 7.772, 5.5], [-1.487, 2.587, 5.5], [0.01, 5.18, 5.5], [-10.467, 12.957, 5.5], [1.507, 2.587, 5.5], [-1.109, 7.093, 16.132], [2.262, 6.454, 16.231], [-3.544, 11.328, 16.211], [-0.061, 10.472, 15.843], [-5.897, 15.404, 15.851], [-2.412, 14.54, 16.219], [-4.836, 18.771, 16.112], [1.083, 8.48, 18.768], [0.019, 5.147, 18.744], [-1.252, 12.524, 18.74], [-2.337, 9.233, 18.718], [-3.615, 16.618, 18.718], [-4.702, 13.333, 18.731], [-7.035, 17.378, 18.774], [-1.152, 7.175, 21.33], [2.269, 6.435, 21.33], [-3.504, 11.249, 21.33], [-0.083, 10.509, 21.33], [-5.856, 15.323, 21.33], [-2.435, 14.582, 21.33], [-4.787, 18.656, 21.33], [1.093, 8.472, 23.807], [0.024, 5.138, 23.807], [-1.259, 12.546, 23.807], [-2.328, 9.212, 23.807], [-3.611, 16.619, 23.807], [-4.68, 13.286, 23.807], [-7.032, 17.36, 23.807]]}, "work_of_adhesion_is_capped": "The calculated work to part is larger than the metal's own work of cohesion, so the work of adhesion is the latter. The work to part is the interface's, and a margin of under about 0.1 J/m² doesn't settle which would break first.", "run_times": ["search of a film's placings with PET-MAD (127 atoms): 44 s on 16 vCPUs (AMD EPYC).", "r²SCAN+rVV10 relaxation of a slab, 5 runs (28 to 127 atoms): 75 to 274 s each on 16 vCPUs (AMD EPYC, Intel Xeon)."]}